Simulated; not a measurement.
{"property": "migration barrier, by several methods", "host": "La2O3", "host_structure": "hexagonal", "defect": "interstitial B", "charge": -1, "unpaired_electrons": 2, "definition": "The highest point of the lowest path that was found on which the guest can travel without end in at least one direction, counted from the defect's lowest form (a form is a relaxed local minimum), at a fixed charge and spin. As for diffusion in equilibrium, the path needn't pass through that form, though a guest that starts there has to get out of it first. The guest may take a host atom's site while that atom stays beside it (within 3.3 Å for the lowest form, unless the path has a lower one, and about 4.7 Å on the way, or 0.3 Å more in the larger cell). It leaves out the energy to form the defect, and any trapping at others. That path is r²SCAN's, for travel within the (0 0 1) plane. A rough first look in r²SCAN tried the charges +3, +1 and −1. This one was taken as the lowest of those over part of the gap. It needn't be the stable one at a given Fermi level.", "in_every_method": "The structures are r²SCAN's, in fixed supercells on the host's r²SCAN lattice, and the other methods' values are at those. A method shares the doubts of those that it builds on. There is no zero-point, thermal or spin–orbit term, and the two functionals have no added dispersion term. The number of unpaired electrons is held. A charged cell has a uniform background, and no correction, which would nearly cancel in a barrier.", "check_against_measurements": "The only measured barriers of interstitials in oxides were of H, Li and He in TiO₂, SnO₂ and In₂O₃. The methods agreed far better with each other than with those. The search can miss a lower form or path, which no later method would mend, and a measured barrier can include trapping or be along a harder direction.", "methods": [{"method": "r²SCAN", "program": "dft", "how": "Plane-wave PAW DFT, on the host's r²SCAN lattice, with the supercell fixed and all atoms free. Forms were relaxed from many starts and joined by climbing-image elastic bands, in r²SCAN at 420 eV, in 90 sites with one mean-value k-point. The search then went on from its low forms and hops in 240 sites with the Γ point. In all it took 376 relaxations and 303 bands in r²SCAN. r²SCAN's barrier is from single points on the deciding structures, at 520 eV with one mean-value k-point. Those runs were made earlier, and aren't among the times below.", "known_error": "It missed 5 measured barriers in oxides by 0.42 eV on average (at worst 1.16 too low).", "doubts": ["Some of these results are doubtful; see the notes after them."], "barrier_eV": 1.61, "notes_on_the_results": {"doubts": ["If the spin changes on the way, to 0 unpaired electrons, the barrier in r²SCAN could be as low as 1.32 eV. The crossing between the spins wasn't calculated.", "If the spin changes on the way, to 0 unpaired electrons, the barrier in HSE06 could be as low as 1.39 eV. The crossing between the spins wasn't calculated. That was in the earlier runs, in which HSE06 also relaxed the structures."]}}, {"method": "HSE06", "program": "dft", "how": "r²SCAN's value, plus the change from r²SCAN to HSE06 in self-consistent single points, in 90 sites at 520 eV with one mean-value k-point.", "known_error": "It missed 5 measured barriers in oxides by 0.44 eV on average (at worst 1.17 too low).", "barrier_eV": 1.94}, {"method": "RPA+ on r²SCAN's orbitals", "program": "dft", "how": "r²SCAN's value, plus the change from r²SCAN to exact exchange with random-phase correlation and a local short-range correction, evaluated once on r²SCAN's orbitals. That is for the whole cell of 90 sites at 500 eV, without the cores' correlation, at the one k-point (½, ½, 0).", "known_error": "It missed 5 measured barriers in oxides by 0.47 eV on average (at worst 1.16 too low). Another k-point moved its change by up to 0.24 eV in a test with a small gap, and by 0.03 or less in four others.", "doubts": ["Some of these results are doubtful; see the notes after them."], "barrier_eV": 1.88, "each_run_with_its_scf": ["54.3 minutes on 32 vCPUs, with 35 GiB", "54.9 minutes on 32 vCPUs, with 35 GiB"], "notes_on_the_results": {"doubts": ["r²SCAN's gap at that k-point is only 0.31 eV in one structure, and the RPA is unsure at small gaps."]}}, {"method": "RPA+ on HSE06's orbitals", "program": "dft", "how": "HSE06's value, plus the change from HSE06 to exact exchange with random-phase correlation and a local short-range correction, evaluated once on HSE06's orbitals. That is for the whole cell of 90 sites at 500 eV, without the cores' correlation, at the one k-point (½, ½, 0).", "known_error": "It missed 5 measured barriers in oxides by 0.47 eV on average (at worst 1.16 too low). Other k-points moved its change by up to 0.05 eV in five hops in Si and Ge.", "barrier_eV": 1.78, "each_run_with_its_scf": ["79.1 minutes on 60 vCPUs, with 55 GiB", "72.4 minutes on 60 vCPUs, with 55 GiB"]}, {"method": "CCSD(T) embedded in RPA+", "program": "dft", "how": "The value in RPA+ on HSE06's orbitals, plus the change when coupled cluster with singles, doubles and perturbative triples replaces it for a region around the defect, in the same cell and at the same k-point. It keeps about 8 to 11 virtual natural orbitals for each occupied one, with an MP2 correction for more. The rest of the crystal stays in RPA+.", "known_error": "It missed 5 measured barriers in oxides by 0.46 eV on average (at worst 1.13 too low). A larger region or more virtual orbitals moved it by up to 0.03 eV in five simple closed-shell hops.", "why_null": "It wasn't run, since a region of whole shells, with all the nearest neighbours of the atoms that change, would have over about 33 occupied orbitals, the limit that was set for these machines' memory.", "barrier_eV": null}], "structures": {"about": "r²SCAN's places in the smaller cell, in Å, of the atoms near the change, at the minimum and then at the saddle, where like atoms are paired by nearness. The saddle needn't lie beside the minimum, so the arrows needn't show a single hop, and an atom's periodic image may be nearer to the guest than the place that is shown.", "unit_cell_ang": [[3.936, 0.0, 0.0], [-1.968, 3.408, 0.0], [0.0, 0.0, 6.124]], "supercell_ang": [[-5.904, 10.225, 0.0], [-5.904, -10.225, 0.0], [0.0, 6.817, 12.248]], "atoms": ["B 0.00 0.00 0.00 → 0.37 -0.52 -2.87", "O -1.13 0.66 0.36 → -0.16 0.11 0.20", "O 1.89 -1.09 -2.17 → 1.57 -0.97 -2.31", "O -0.13 -2.21 -3.95 → -0.14 -2.22 -3.75", "La -2.18 1.26 -1.61 → -1.97 1.12 -1.45", "La -0.14 2.39 1.72 → -0.15 2.35 1.60", "La -2.13 -1.07 1.72 → -2.14 -1.02 1.61", "O -2.19 1.26 2.52 → -2.12 1.23 2.27", "La -0.11 -2.24 -1.52 → -0.27 -2.35 -1.20", "La 1.87 -1.08 -4.56 → 1.93 -1.04 -4.82", "La 1.89 -1.09 1.69 → 1.81 -1.04 1.61", "O 1.85 1.22 -3.95 → 2.00 1.31 -3.95", "La 1.89 1.21 -1.52 → 1.87 1.32 -1.41", "O -2.13 -1.07 -2.14 → -2.27 -1.16 -1.93", "La -2.13 -1.09 -4.56 → -2.04 -1.06 -4.41", "O -0.13 -2.20 2.37 → -0.18 -2.22 2.20", "O 1.84 1.21 2.37 → 1.83 1.24 2.28", "O -0.14 2.38 -2.14 → -0.10 2.45 -2.03", "O -2.17 3.59 0.09 → -2.07 3.55 0.12", "O -4.19 0.09 0.09 → -4.15 0.06 0.17", "La -0.12 2.39 -4.56 → -0.08 2.21 -4.45", "O -2.13 1.23 -4.03 → -2.15 1.23 -3.86"]}, "run_times": ["r²SCAN single point, in the DFT code, 2 runs (91 atoms): 29 to 30 s each on 16 vCPUs (AMD EPYC).", "HSE06 single point, in the DFT code, 2 runs (91 atoms): 205 to 252 s each on 16 vCPUs (AMD EPYC).", "RPA+ single point on r²SCAN's orbitals, in the DFT code, 2 runs (91 atoms): 3,258 to 3,298 s each on 32 vCPUs (AMD EPYC).", "RPA+ single point on HSE06's orbitals, in the DFT code, with no result, 2 runs (91 atoms): 1,210 to 2,251 s each on 32 vCPUs (AMD EPYC, Intel Xeon).", "RPA+ single point on HSE06's orbitals, in the DFT code, 2 runs (91 atoms): 4,345 to 4,746 s each on 60 vCPUs (Intel Xeon)."]}